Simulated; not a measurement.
{"formula": "CdGa4P4S", "space_group": "R3m", "property": "electronic permittivity and Born charges", "method": {"name": "HSE06 perturbation theory, with the ions held, on the structure from r²SCAN", "program": "dft", "known_error": "In our tests of HSE06 on 19 crystals without moments, the electronic permittivity was typically 2% from the measured one, and at worst 35% too low."}, "notes": ["Those differ slightly, which adds to the error of any difference between the runs, and can by itself fail a check.", "The indices and the reflectance, at normal incidence, hold well below the gap and above the vibrations, and the polarisability is by Clausius and Mossotti's relation. A single permittivity is a mean over directions, and the single index and the reflectance follow from the mean electronic permittivity. The principal indices are listed lowest first, and the birefringence is their spread.", "Tensors have x along a and y in the plane of a and b, and a Born tensor is that of the atom at its site's listed position, with a row for each direction of the field. An element's sites are numbered in the structure's order.", "The structure's stability wasn't tested in HSE06.", "The remaining notes are on the crystal's structure and ground state.", "The gap in r²SCAN is typically 20 to 30% too narrow, by our tests."], "caution": "Some of these results are doubtful; see the notes after them.", "structure": {"cell": {"a": 3.885, "c": 48.454}, "sites": [["Cd", "3a", 0, 0, 0], ["Ga", "3a", 0, 0, 0.1969], ["Ga", "3a", 0, 0, 0.4007], ["Ga", "3a", 0, 0, 0.5947], ["Ga", "3a", 0, 0, 0.7988], ["P", "3a", 0, 0, 0.0516], ["P", "3a", 0, 0, 0.2459], ["P", "3a", 0, 0, 0.4497], ["P", "3a", 0, 0, 0.8478], ["S", "3a", 0, 0, 0.6421]], "relaxed_in": "r²SCAN", "starting_structure": "a calculated one, made by putting other elements into a structure from the Materials Project or the Crystallography Open Database and relaxing it with the learned potential PET-OMat"}, "values": {"electronic_permittivity": 8.17, "refractive_index": 2.86, "principal_refractive_indices": [2.853, 2.86, 2.86], "birefringence": 0.008, "reflectance_below_the_gap": 0.232, "electronic_polarisability_Å3_per_formula_unit": 35.5, "electronic_permittivity_tensor": [[8.18, 0, 0], [0, 8.18, 0], [0, 0, 8.14]], "born_charges_e": [{"site": "Cd", "mean": 2.13, "tensor": [[1.92, 0, 0], [0, 1.92, 0], [0, 0, 2.55]]}, {"site": "Ga1", "mean": 2.15, "tensor": [[2.21, 0, 0], [0, 2.21, 0], [0, 0, 2.04]]}, {"site": "Ga2", "mean": 2.15, "tensor": [[2.25, 0, 0], [0, 2.25, 0], [0, 0, 1.96]]}, {"site": "Ga3", "mean": 2.52, "tensor": [[2.38, 0, 0], [0, 2.38, 0], [0, 0, 2.82]]}, {"site": "Ga4", "mean": 2.16, "tensor": [[2.21, 0, 0], [0, 2.21, 0], [0, 0, 2.04]]}, {"site": "P1", "mean": -2.11, "tensor": [[-2.3, 0, 0], [0, -2.3, 0], [0, 0, -1.73]]}, {"site": "P2", "mean": -2.19, "tensor": [[-2.29, 0, 0], [0, -2.29, 0], [0, 0, -1.99]]}, {"site": "P3", "mean": -2.15, "tensor": [[-2.21, 0, 0], [0, -2.21, 0], [0, 0, -2.03]]}, {"site": "P4", "mean": -2.15, "tensor": [[-2.2, 0, 0], [0, -2.2, 0], [0, 0, -2.04]]}, {"site": "S", "mean": -2.52, "tensor": [[-1.96, 0, 0], [0, -1.96, 0], [0, 0, -3.63]]}]}, "ground_state": {"method": "r²SCAN", "program": "dft", "energy_above_hull_meV_per_atom": 21, "magnetic_order": "none"}, "notes_on_the_results": {"notes": ["The field's k-mesh was a little too coarse. So HSE06's response is corrected by two thirds of the change that r²SCAN shows from that mesh to a converged one, since HSE06's electronic permittivity changed by about that share in our tests. Uncorrected, the mean electronic permittivity is 8.11."]}, "run_times": {"this_property": ["HSE06 single point (10 atoms, 25 k-points): 13 s on 16 vCPUs (Intel Xeon).", "HSE06 DFPT permittivity and Born charges with their ground state (10 atoms, 25 k-points): 11 min on 16 vCPUs (Intel Xeon).", "HSE06 DFPT permittivity and Born charges with their ground state (10 atoms, 100 k-points): 12 min on 32 vCPUs (AMD EPYC).", "r²SCAN DFPT permittivity and Born charges with their ground state (10 atoms, 25 k-points): 48 s on 4 vCPUs (AMD EPYC).", "r²SCAN DFPT permittivity and Born charges with their ground state (10 atoms, 100 k-points): 50 s on 16 vCPUs (AMD EPYC).", "r²SCAN DFPT permittivity and Born charges with their ground state (10 atoms, 100 k-points, 675-point k-mesh for the density and further k-points of its own for the field's response): 45 s on 16 vCPUs (AMD EPYC).", "Together these used 10 vCPU-hours."]}}